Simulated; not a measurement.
{"formula": "KNa2ScCl6", "space_group": "R3", "property": "effective masses", "method": {"name": "r²SCAN+rVV10 without spin–orbit coupling or phonons, as the bare bands' conductivity masses, averaged over each edge's carriers at 300 K", "program": "The DFT code and BoltzTraP2 26.3.1"}, "notes": ["A carrier's mass is the harmonic mean over directions.", "The distance to the next band is the least at one k-point, among the states within 0.1 eV of the edge.", "Coordinates of k are in the reciprocal axes of the conventional cell.", "The remaining notes are on the crystal's structure and ground state.", "The gap of a halide in r²SCAN+rVV10 is typically 25 to 35% too narrow, by our tests."], "caution": "Some of these results are doubtful; see the notes after them.", "structure": {"cell": {"a": 6.928, "c": 18.818}, "sites": [["K", "3a", 0, 0, 0], ["Na", "3a", 0, 0, 0.1953], ["Na", "3a", 0, 0, 0.7115], ["Sc", "3a", 0, 0, 0.5171], ["Cl", "9b", 0.0344, 0.3581, 0.1118], ["Cl", "9b", 0.0724, 0.7052, 0.2669]], "relaxed_in": "r²SCAN+rVV10", "starting_structure": "a calculated one from the Alexandria database"}, "values": {"electron_mass_mₑ": 33, "electron_masses_by_direction_mₑ": {"in the ab plane": 48, "along c": 20}, "electron_density_of_states_mass_mₑ": 31, "effective_density_of_conduction_states_at_300_K_per_cm3": 4.3e+21, "conduction_bottom_at": "Γ", "distance_to_the_next_conduction_band_eV": 0.01, "hole_mass_mₑ": 21, "hole_masses_by_direction_mₑ": {"in the ab plane": 23, "along c": 17}, "hole_density_of_states_mass_mₑ": 28, "effective_density_of_valence_states_at_300_K_per_cm3": 3.7e+21, "valence_top_at": "near k = (0.46, −0.16, 0.49)", "distance_to_the_next_valence_band_eV": 0.0}, "ground_state": {"method": "r²SCAN+rVV10", "program": "dft", "energy_above_hull_meV_per_atom": 31, "magnetic_order": "none"}, "notes_on_the_results": {"notes": ["The conduction band comes within 0.02 eV of its bottom at a point near k = (0.46, −0.16, 0.49) too."], "on_the_method": {"known_error": "We have no test on bands as narrow as its electrons' and holes', whose masses depend strongly on the functional, and whose real carriers often hop as small polarons."}}, "run_times": {"this_property": ["r²SCAN+rVV10 single point with band energies, 3 runs (10 atoms, 50 k-points): from 9 s (bands at 6 k-points) to 18 s (bands at 40 k-points) on 4 vCPUs (Intel Xeon), summing to 40 s.", "r²SCAN+rVV10 single point with band energies, 4 runs (10 atoms, 50 k-points): from 11 s (bands at 262 k-points) to 29 s (bands at 320 k-points) on 16 vCPUs, summing to 80 s.", "BoltzTraP2, band interpolation and Boltzmann transport (10 atoms, 11 bands, 335 irreducible k-points): 20 s on 4 vCPUs (AMD EPYC).", "Together these used 25 vCPU-minutes."]}}